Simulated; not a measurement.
{"material": "AlN with Zn on 8.33% of the cation sites and Zr on 8.33% of the cation sites, stress-free", "wanted": "its permittivity, stiffness and piezoelectric constants", "series": ["AlN with 4 X on cation sites and 4 Zr on cation sites, in a cell of 48 formula units, stress-free: the element X changes", "AlN with 4 Zn on cation sites and 4 X on cation sites, in a cell of 48 formula units, stress-free: the element X changes", "AlN with n Zn on cation sites and n Zr on cation sites, in a cell of 48 formula units, stress-free: the number n changes", "Wurtzites with 4 Zn on cation sites and 4 Zr on cation sites, in a cell of 48 formula units, stress-free: the host changes"], "method": "Plane-wave PAW DFT in our DFT code, at 0 K, in a neutral periodic cell of 48 formula units, Al40Zn4Zr4N48, with a smooth cutoff centred at 570 eV (510 in HSE06). Structures were searched with the learned potential PET-MAD, and relaxed on the forces of r²SCAN+rVV10. The cations are in one fixed quasi-random arrangement. The cell's a and c are relaxed, and it keeps its hexagonal shape. Values in r²SCAN, PBEsol, LDA and HSE06 are each relaxed again in that functional, on its own lattice. Gaps are between the last filled and the first empty level on four k-points that include Γ, after a search for lower electronic states. Optical permittivities and Born charges are by perturbation theory, on k-points that our DFT code refines. The ions' harmonic response, the stiffness and the Berry phases are by finite differences on the k-point (¼, ¼, ¼), and in HSE06 on those four points.", "definitions": "Permittivities are relative and at fixed strain, stiffnesses are at fixed field, and piezoelectric constants are the proper ones. All are those of one domain, with no part from moving walls, hopping defects or a change of phase. Axis 3 is c, from a cation to the anion that it bonds along c, and the tensors are averaged about it. d33f = e33/C33 and e31f = e31 − e33·C13/C33 are a clamped film's, kt² = e33²/(e33² + ε₀·ε33·C33), and the sound speed is the longitudinal one at open circuit. The effective polar frequency is that at which one vibration with all the Born charges' strength would give the ions' part of the permittivity. The shifts are means along axis 3, for a field or a strain along it, and linearity is tested only there. Coordinations are Hoppe's effective ones.", "known_errors": ["Mean errors of r²SCAN+rVV10 against measurements at room temperature, with marks that were set beforehand: undoped wurtzites' stiffness, 5% on 15 values (mark 10%); undoped wurtzites' piezoelectric constants, 17% on 6 values (mark 20%); undoped wurtzites' static permittivity, 8% on 5 values (mark 15%); AlScN's stiffness, 5% on 14 values (mark 10%) and 8% on 6 changes with doping (mark 50%); AlScN's piezoelectric constants e, 10% on 11 values (mark 20%) and 22% on 2 changes with doping (mark 50%); AlScN's piezoelectric constants d, 13% on 7 values (mark 30%); d33 in wurtzite alloys other than AlScN, 57% on 4 values (mark 30%), which misses; their gain in d33, 37% on 6 changes with doping (mark 50%); AlN alloys' coupling, 36% on 7 values (mark 30%) and 65% on 2 changes with doping (mark 50%), which misses; AlN alloys' sound speed, 6% on 5 values (mark 7%) and 20% on 3 changes with doping (mark 50%); AlN alloys' static permittivity, 19% on 8 values (mark 20%); wurtzites' optical permittivity, 12% on 11 values (mark 10%) and 37% on 5 changes with doping (mark 50%), which misses.", "For AlN and its alloys alone, the sizes were off by these amounts: static permittivity −35 to +15% (9 values); constants e −13 to +24% (14 values); constants d −22 to +28% (9 values); coupling −4 to +94% (7 values); stiffness −16 to +14% (19 values); optical permittivity −6 to −3% (3 values).", "Most alloys' measured values are films' or resonators', and laboratories differ by up to about half, so that error may not all be the method's. Strained films, GaN's piezoelectric constants and hosts other than AlN, GaN and ZnO weren't checked against measurements.", "Against denser k-meshes, in three alloys, the semilocal permittivities, stiffnesses and e33 moved by 0.2% at most, and the shears' e by under 2%.", "In 8 polar cells VASP, along our DFT code's patterns of shifts, differed on average by 12.6% in the ions' part of ε33, 1.2% in e33 and 0.3% in C33.", "In 12 nitride alloys, the standard deviation between two or three quasi-random arrangements was 0 to 8% in e33, 1 to 12% in d33f and 0 to 5% in ε33."], "phases": {"wurtzite": {"static_permittivity_33": {"r²SCAN+rVV10": 11.69, "r²SCAN": 11.76, "PBEsol": 12.59, "LDA": 12.23, "HSE06": 11.68}, "static_permittivity_11": {"r²SCAN+rVV10": 8.84, "r²SCAN": 8.87, "PBEsol": 9.39, "LDA": 9.18, "HSE06": 8.73}, "optical_permittivity_33": {"r²SCAN+rVV10": 4.97, "r²SCAN": 4.95, "PBEsol": 5.46, "LDA": 5.36, "HSE06": 4.79}, "optical_permittivity_11": {"r²SCAN+rVV10": 4.7, "r²SCAN": 4.68, "PBEsol": 5.12, "LDA": 5.04, "HSE06": 4.54}, "e33_C_per_m2": {"r²SCAN+rVV10": 1.76, "r²SCAN": 1.69, "PBEsol": 1.86, "LDA": 1.94, "HSE06": 1.77}, "e31_C_per_m2": {"r²SCAN+rVV10": -0.66, "r²SCAN": -0.64, "PBEsol": -0.7, "LDA": -0.73, "HSE06": -0.65}, "e15_C_per_m2": {"r²SCAN+rVV10": -0.33, "r²SCAN": -0.32, "PBEsol": -0.35, "LDA": -0.37, "HSE06": -0.32}, "d33_pm_per_V": {"r²SCAN+rVV10": 7.7, "r²SCAN": 7.3, "PBEsol": 9.2, "LDA": 9.2, "HSE06": 7.9}, "d31_pm_per_V": {"r²SCAN+rVV10": -3.1, "r²SCAN": -2.9, "PBEsol": -3.7, "LDA": -3.7, "HSE06": -3.1}, "d15_pm_per_V": {"r²SCAN+rVV10": -3.2, "r²SCAN": -3.0, "PBEsol": -3.7, "LDA": -3.8, "HSE06": -3.1}, "d33f_pm_per_V": {"r²SCAN+rVV10": 5.46, "r²SCAN": 5.26, "PBEsol": 6.29, "LDA": 6.27, "HSE06": 5.58}, "e31f_C_per_m2": {"r²SCAN+rVV10": -1.29, "r²SCAN": -1.23, "PBEsol": -1.42, "LDA": -1.5, "HSE06": -1.3}, "thickness_coupling_kt2_percent": {"r²SCAN+rVV10": 8.5, "r²SCAN": 7.9, "PBEsol": 9.5, "LDA": 10.1, "HSE06": 8.7}, "C33_GPa": {"r²SCAN+rVV10": 323, "r²SCAN": 322, "PBEsol": 296, "LDA": 310, "HSE06": 318}, "C11_GPa": {"r²SCAN+rVV10": 358, "r²SCAN": 357, "PBEsol": 335, "LDA": 351, "HSE06": 359}, "C12_GPa": {"r²SCAN+rVV10": 144, "r²SCAN": 141, "PBEsol": 140, "LDA": 148, "HSE06": 144}, "C13_GPa": {"r²SCAN+rVV10": 116, "r²SCAN": 113, "PBEsol": 115, "LDA": 122, "HSE06": 117}, "C44_GPa": {"r²SCAN+rVV10": 105, "r²SCAN": 105, "PBEsol": 96, "LDA": 99, "HSE06": 106}, "sound_speed_along_c_km_per_s": {"r²SCAN+rVV10": 9.65, "r²SCAN": 9.63, "PBEsol": 9.32, "LDA": 9.45, "HSE06": 9.59}, "gap_eV": {"r²SCAN+rVV10": 2.7, "r²SCAN": 2.72, "PBEsol": 2.34, "LDA": 2.32, "HSE06": 3.61}, "lattice_constants_A": {"r²SCAN+rVV10": [3.165, 5.012], "r²SCAN": [3.169, 5.021], "PBEsol": [3.171, 5.015], "LDA": [3.147, 4.974], "HSE06": [3.168, 5.006]}, "what_explains_them_in_r²SCAN+rVV10": {"c_over_a": 1.584, "mean_u": 0.3852, "least_and_most_buckling_of_a_column_A": [0.34, 0.65], "volume_per_cation_site_A3": 21.74, "density_g_per_cm3": 3.785, "by_element": {"Al": {"coordination": 4.0, "bond_A": 1.895, "bader_charge_e": 2.5, "born_charge_11_33_e": [2.58, 2.74], "shift_against_N_pm_per_MV_per_cm": 0.24, "shift_against_N_pm_per_percent_of_strain": 0.96}, "Zn": {"coordination": 3.9, "bond_A": 2.036, "bader_charge_e": 1.09, "born_charge_11_33_e": [1.8, 1.99], "shift_against_N_pm_per_MV_per_cm": 0.35, "shift_against_N_pm_per_percent_of_strain": 1.04}, "Zr": {"coordination": 4.0, "bond_A": 2.056, "bader_charge_e": 2.29, "born_charge_11_33_e": [3.81, 4.4], "shift_against_N_pm_per_MV_per_cm": 0.48, "shift_against_N_pm_per_percent_of_strain": 2.12}, "N": {"coordination": 3.9, "bond_A": 1.913, "bader_charge_e": -2.36, "born_charge_11_33_e": [-2.62, -2.81]}}, "largest_shear_stress_that_the_held_shape_leaves_GPa": 0.2, "effective_polar_frequency_11_33_per_cm": [628, 529], "ions'_part_of_the_permittivity_33": {"linear": 6.71, "between fields of ±1 MV/cm": 6.71}, "with_the_ions_clamped": {"e33_C_per_m2": -0.53, "C33_GPa": 438}, "ions'_part_of_e33_C_per_m2": {"linear": 2.29, "between strains of ±0.5%": 2.3}}}}, "changes": {"from": "AlN, stress-free", "the wurtzite phase's static permittivity along c": {"r²SCAN+rVV10": 2.54, "r²SCAN": 2.59, "PBEsol": 2.8, "LDA": 2.7, "HSE06": 2.53, "methods_agree_on_the_sign": "yes"}, "the wurtzite phase's e33, in C/m²": {"r²SCAN+rVV10": 0.25, "r²SCAN": 0.23, "PBEsol": 0.27, "LDA": 0.3, "HSE06": 0.24, "methods_agree_on_the_sign": "yes"}, "the wurtzite phase's d33 with its plane clamped, in pm/V": {"r²SCAN+rVV10": 1.54, "r²SCAN": 1.45, "PBEsol": 1.81, "LDA": 1.84, "HSE06": 1.56, "methods_agree_on_the_sign": "yes"}, "the wurtzite phase's thickness coupling kt², in %": {"r²SCAN+rVV10": 1.7, "r²SCAN": 1.5, "PBEsol": 1.9, "LDA": 2.2, "HSE06": 1.6, "methods_agree_on_the_sign": "yes"}, "the wurtzite phase's C33, in GPa": {"r²SCAN+rVV10": -61, "r²SCAN": -62, "PBEsol": -58, "LDA": -61, "HSE06": -63, "methods_agree_on_the_sign": "yes"}}, "r²SCAN+rVV10_structure_of_the_wurtzite_phase": {"cell_A": [[9.494, 0.0, 0.0], [0.0, 10.963, 0.0], [0.0, 0.0, 10.024]], "fractional_positions": {"Al": "0.9992 0.9999 0.9981; 0.1656 0.2466 0.9986; 0.0020 0.1611 0.2511; 0.1654 0.4078 0.2493; 0.9994 0.9990 0.5018; 0.1639 0.2443 0.5020; 0.0001 0.1653 0.7498; 0.1632 0.4120 0.7542; 0.0053 0.5030 0.9944; 0.1601 0.7558 0.9936; 0.0021 0.6733 0.2540; 0.1637 0.9258 0.2515; 0.9974 0.5007 0.5082; 0.1625 0.7588 0.5049; 0.0004 0.6682 0.7497; 0.1658 0.9200 0.7505; 0.3329 0.0008 0.9967; 0.5011 0.2470 0.9987; 0.3319 0.1669 0.2498; 0.5006 0.4021 0.2472; 0.5033 0.2422 0.5015; 0.3340 0.1645 0.7502; 0.3326 0.4921 0.9976; 0.4993 0.7563 0.9884; 0.4995 0.9301 0.2542; 0.5010 0.7592 0.5103; 0.4992 0.9208 0.7508; 0.8324 0.2439 0.9927; 0.6659 0.1588 0.2517; 0.6688 0.9984 0.5008; 0.8335 0.2452 0.5061; 0.6651 0.1647 0.7502; 0.8345 0.4156 0.7547; 0.6622 0.4984 0.9890; 0.8381 0.7539 0.9925; 0.8369 0.9235 0.2521; 0.6718 0.4976 0.5128; 0.8367 0.7528 0.5080; 0.6686 0.6689 0.7515; 0.8343 0.9186 0.7509", "Zn": "0.3320 0.0027 0.5028; 0.5019 0.4091 0.7537; 0.3310 0.6713 0.7568; 0.6670 0.9998 0.9999", "Zr": "0.3268 0.6699 0.2265; 0.3352 0.4965 0.5008; 0.8377 0.4121 0.2424; 0.6680 0.6747 0.2471", "N": "0.9995 0.0024 0.1890; 0.1618 0.2470 0.1894; 0.9976 0.1650 0.4411; 0.1502 0.4107 0.4382; 0.9991 0.0023 0.6904; 0.1651 0.2486 0.6919; 0.0004 0.1659 0.9395; 0.1651 0.4133 0.9438; 0.0156 0.5099 0.1870; 0.1501 0.7637 0.1859; 0.9992 0.6647 0.4432; 0.1549 0.9153 0.4363; 0.0000 0.4994 0.6966; 0.1559 0.7570 0.6912; 0.0006 0.6659 0.9391; 0.1651 0.9191 0.9416; 0.3309 0.0029 0.1907; 0.5030 0.2414 0.1907; 0.3321 0.1817 0.4354; 0.5196 0.4096 0.4372; 0.3310 0.0001 0.7028; 0.4998 0.2371 0.6864; 0.3323 0.1683 0.9428; 0.4980 0.4143 0.9553; 0.3335 0.4815 0.1985; 0.5008 0.7699 0.1812; 0.3336 0.6801 0.4400; 0.5102 0.9141 0.4393; 0.3220 0.4958 0.6979; 0.5090 0.7548 0.6956; 0.3296 0.6637 0.9760; 0.4899 0.9153 0.9369; 0.6696 0.9979 0.2031; 0.8341 0.2354 0.1861; 0.6712 0.1650 0.4416; 0.8349 0.4152 0.4493; 0.6695 0.9997 0.6907; 0.8344 0.2507 0.6944; 0.6661 0.1761 0.9361; 0.8363 0.4169 0.9512; 0.6550 0.4960 0.1834; 0.8465 0.7579 0.1862; 0.6677 0.6651 0.4529; 0.8353 0.9143 0.4427; 0.6779 0.5046 0.6978; 0.8347 0.7508 0.6948; 0.6677 0.6678 0.9473; 0.8443 0.9131 0.9368"}}, "run_times": ["one phase's search with PET-MAD, and its r²SCAN+rVV10 relaxations in our DFT code, 2 runs (96 atoms): 121 to 228 s each on 8 vCPUs (AMD EPYC).", "r²SCAN+rVV10 relaxations and responses to fields and strains, for 1 phase, in our DFT code (96 atoms): 898 s on 16 vCPUs (AMD EPYC).", "the phases relaxed again in r²SCAN, in our DFT code, with steps from PET-MAD (96 atoms): 34 s on 8 vCPUs (AMD EPYC).", "r²SCAN relaxations and responses to fields and strains, for 1 phase, in our DFT code (96 atoms): 407 s on 16 vCPUs (AMD EPYC).", "the phases relaxed again in PBEsol, in our DFT code, with steps from PET-MAD (96 atoms): 42 s on 8 vCPUs (AMD EPYC).", "PBEsol relaxations and responses to fields and strains, for 1 phase, in our DFT code (96 atoms): 341 s on 16 vCPUs (AMD EPYC).", "the phases relaxed again in LDA, in our DFT code, with steps from PET-MAD (96 atoms): 56 s on 8 vCPUs (AMD EPYC).", "LDA relaxations and responses to fields and strains, for 1 phase, in our DFT code (96 atoms): 238 s on 16 vCPUs (AMD EPYC).", "HSE06 relaxations and responses to fields and strains, for 1 phase, in our DFT code (96 atoms): 117 s on one H200."]}